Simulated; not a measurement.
{"formula": "CrFe6Ge", "space_group": "P4/mmm", "property": "plasma frequency and Fermi velocity", "method": {"name": "r²SCAN", "program": "The DFT code and BoltzTraP2 26.3.1", "known_error": "In our tests on 28 metals, its plasma frequencies missed the measured ones by 13% in the median and were mostly too high, most of all in the magnets Fe and FeSn, at 1.7 and 2.6 times the measured."}, "notes": ["BoltzTraP2 interpolated the bands from 205 irreducible k-points. The sums over the Fermi surface are at 300 K, without spin–orbit coupling. The plasma frequency is Drude's, unscreened. All electrons are taken to have one mean free path λ, which isn't calculated. Correlations that make electrons heavier are left out.", "These are the figures of the magnetic order that is given, and can change much with that order.", "The remaining notes are on the crystal's structure and ground state.", "r²SCAN puts the magnetic metals Cr, Fe and Co too low in energy beside many of their compounds, so one that has been made can seem unstable, most of all where that element is among its competing phases.", "r²SCAN can give a metal moments that are too large, or that the real one lacks, and can choose the wrong order."], "values": {"plasma_frequency_eV": 4.15, "rms_fermi_velocity_1e5_m_per_s": 2.93, "resistivity_times_mean_free_path_1e-16_ohm_m2": 10.7, "lowest_plasma_frequency_eV": 3.32, "highest_plasma_frequency_eV": 4.5, "resistivity_times_mean_free_path_along_best_axis_1e-16_ohm_m2": 9.54, "resistivity_times_mean_free_path_along_worst_axis_1e-16_ohm_m2": 14.3, "spin_polarisation_of_current_percent": 48}, "structure": {"cell": {"a": 4.116, "c": 5.65}, "sites": [["Cr", "1a", 0, 0, 0], ["Fe", "1b", 0, 0, 0.5], ["Fe", "1c", 0.5, 0.5, 0], ["Fe", "4i", 0, 0.5, 0.2493], ["Ge", "1d", 0.5, 0.5, 0.5]], "relaxed_in": "r²SCAN", "starting_structure": "a calculated one from the Open Quantum Materials Database"}, "ground_state": {"method": "r²SCAN", "program": "dft", "energy_above_hull_meV_per_atom": 116, "magnetic_order": "ferrimagnetic"}, "notes_on_the_results": {"notes": ["The plasma frequency is 4.50 eV in the ab plane and 3.32 along c, with a root mean square of 4.15.", "The resistivity times λ is 9.54 × 10⁻¹⁶ Ω m² in the ab plane and 14.3 along c, with a harmonic mean of 10.7.", "The mean plasma frequency is 3.56 eV for the majority spin and 2.12 eV for the minority spin, which add in squares. In these sums the two spins have 0.19 and 0.73 states per eV and atom, with root-mean-square velocities of 5.55 and 1.68 × 10⁵ m/s. With one relaxation time, the current's spin polarisation is 48%, in favour of the majority spin."]}, "run_times": {"this_property": ["r²SCAN single point with band energies, 3 runs (8 atoms, 864 k-points, spin-polarised): from 12 s (bands at 90 k-points) to 28 s (bands at 320 k-points) on 16 vCPUs (AMD EPYC), summing to 54 s.", "BoltzTraP2, band interpolation and Boltzmann transport, 2 runs (8 atoms, 13 bands): 9 s (90 irreducible k-points) and 9 s (205 irreducible k-points) on 4 vCPUs (AMD EPYC).", "Together these used 16 vCPU-minutes."]}}